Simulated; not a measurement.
{"material": "AgMg(110) on B-ended W₂B(001) (CuAl₂ structure)", "family": "metal films on borides", "design": {"metal": "AgMg(110)", "substrate": "W2B(001):B"}, "interface": "AgMg(110) on B-ended W₂B(001) (CuAl₂ structure)", "metal_structure": "caesium chloride", "model": "A clean film on a clean face, at 0 K. It is strained to a common cell with at least six of its atoms to a layer, and never to a smaller one or a multiple of that, even where the two lattices match, so it usually meets the face at many different sites. The work of adhesion is the work to part them, or twice the metal's surface energy if that is less. The contact angle follows from it by the Young–Dupré equation.", "method": "r²SCAN+rVV10 with PAW at 450 eV, in the DFT code. The learned potential PET-MAD searched for the face's reconstruction and the film's placing, and DFT relaxed the lowest that it found, with the ceramic's lower half held and the film's outer layers rigid. There is no dipole correction. Each material's crystal and surface energy, and an insulator's band edges, were calculated once beforehand, and aren't among this design's timed runs.", "check_against_measurements": {"summary": "The work of adhesion was compared with published wetting, mostly read at second hand (Samsonov 1973, Passerone 2006 and 2007, and others). Nearly all is of liquid drops, whose works were divided by 0.78, the median ratio of the liquids' measured tensions to the calculated surface energies. On 18 pairs, changes were 1.21 J/m² off, against 1.36 for predicting none. All 18 were calculated to wet fully, though 13 were measured at over 90°, perhaps on oxidised faces. Each value is then twice the metal's surface energy, whatever the substrate. With one disputed pair, Cu on TiB₂, the method is no better than predicting no change. The height is unchecked. Those pairs are all on TiB₂, ZrB₂ and HfB₂, so the other borides are unchecked, as are films of Sb, Bi and compounds.", "properties": {"work of adhesion": {"bar": "missed, with an error in a change of 1.21 J/m² where at most 0.45 was allowed, and 55% of signs right where 80% were needed", "least_change_taken_as_resolved": "1.3 J/m²"}}}, "warnings": ["This face's ending names its highest atoms, or an ionic crystal's highest cation, which needn't make up its whole outer plane.", "The film is perfectly ordered, and none of its elements is let gather at a face. Its contact angle is only formal."], "caution": "Some of these results are doubtful; see the notes after them.", "work_of_adhesion_J_per_m2": 2.18, "work_to_part_J_per_m2": 2.59, "work_to_part_before_sides_relax_J_per_m2": 2.91, "work_to_part_by_PET_MAD_J_per_m2": 2.3, "given_back_as_sides_relax_J_per_m2": {"film": 0.2, "ceramic": 0.12}, "contact_angle_degrees": 0, "metal_surface_energy_J_per_m2": 1.09, "ceramic_surface_energy_mean_of_both_faces_J_per_m2": 3.58, "first_layer_above_highest_ceramic_atom_angstrom": 1.65, "first_layer_to_nearest_ceramic_atom": {"Ag–W": {"least_angstrom": 2.8, "mean_angstrom": 2.84, "film_atoms": 6, "film_atoms_near_the_least": 6, "near_means_within_angstrom": 0.35}, "Ag–B": {"least_angstrom": 2.46, "mean_angstrom": 2.51, "film_atoms": 6, "film_atoms_near_the_least": 6, "near_means_within_angstrom": 0.35}, "Mg–W": {"least_angstrom": 2.78, "mean_angstrom": 2.83, "film_atoms": 6, "film_atoms_near_the_least": 6, "near_means_within_angstrom": 0.35}, "Mg–B": {"least_angstrom": 2.46, "mean_angstrom": 2.51, "film_atoms": 6, "film_atoms_near_the_least": 6, "near_means_within_angstrom": 0.35}}, "in_the_top_angstrom_of_a_cell_of_the_bare_face": "2 B and 4 W", "area_angstrom2": 92.4, "film_principal_strains": [0.0339, -0.0252], "angle_as_laid_between_film_shortest_in_plane_bond_and_face_shortest_repeat_degrees": 0.0, "k_mesh": [5, 2, 1], "crystals": ["W₂B is indexed in I4/mcm, with a = 5.551 Å, c = 4.748 Å, as DFT relaxed it. It started from the Crystallography Open Database's entry 1511333, which PET-MAD relaxed first.", "AgMg is indexed in Pm-3m, with a = 3.288 Å, as DFT relaxed it. It started from the Crystallography Open Database's entry 1509456, which PET-MAD relaxed first."], "structure_relaxed_by_PET_MAD": {"cell_angstrom": [[5.551, 0.0, 0.0], [0.0, 16.652, 0.0], [0.0, 0.0, 27.639]], "elements": ["W", "W", "W", "W", "W", "W", "W", "W", "W", "W", "W", "W", "B", "B", "B", "B", "B", "B", "W", "W", "W", "W", "W", "W", "W", "W", "W", "W", "W", "W", "B", "B", "B", "B", "B", "B", "W", "W", "W", "W", "W", "W", "W", "W", "W", "W", "W", "W", "B", "B", "B", "B", "B", "B", "W", "W", "W", "W", "W", "W", "W", "W", "W", "W", "W", "W", "B", "B", "B", "B", "B", "B", "Mg", "Mg", "Mg", "Mg", "Mg", "Mg", "Ag", "Ag", "Ag", "Ag", "Ag", "Ag", "Mg", "Mg", "Mg", "Mg", "Mg", "Mg", "Ag", "Ag", "Ag", "Ag", "Ag", "Ag", "Mg", "Mg", "Mg", "Mg", "Mg", "Mg", "Ag", "Ag", "Ag", "Ag", "Ag", "Ag", "Mg", "Mg", "Mg", "Mg", "Mg", "Mg", "Ag", "Ag", "Ag", "Ag", "Ag", "Ag"], "positions_angstrom": [[4.522, 1.905, 5.502], [4.522, 7.456, 5.502], [4.522, 13.006, 5.502], [1.036, 3.651, 5.5], [1.036, 9.202, 5.5], [1.036, 14.753, 5.5], [1.902, 1.037, 5.5], [1.902, 6.588, 5.5], [1.902, 12.139, 5.5], [3.643, 4.522, 5.502], [3.643, 10.073, 5.502], [3.643, 15.624, 5.502], [2.777, 2.777, 6.728], [2.777, 8.328, 6.728], [2.777, 13.878, 6.728], [0.0, 0.002, 6.361], [0.0, 5.552, 6.361], [0.0, 11.103, 6.361], [1.798, 4.615, 7.799], [1.798, 10.165, 7.799], [1.798, 15.716, 7.799], [3.756, 0.938, 7.797], [3.756, 6.488, 7.797], [3.756, 12.039, 7.797], [4.614, 3.754, 7.798], [4.614, 9.304, 7.798], [4.614, 14.855, 7.798], [0.937, 1.797, 7.798], [0.937, 7.348, 7.798], [0.937, 12.899, 7.798], [0.0, 0.0, 9.002], [0.0, 5.551, 9.002], [0.0, 11.102, 9.002], [2.775, 2.775, 9.002], [2.775, 8.326, 9.002], [2.775, 13.877, 9.002], [4.59, 1.83, 10.215], [4.602, 7.388, 10.192], [4.614, 12.946, 10.203], [0.935, 3.708, 10.201], [0.946, 9.266, 10.191], [0.958, 14.823, 10.214], [1.833, 0.945, 10.213], [1.83, 6.496, 10.19], [1.846, 12.061, 10.201], [3.706, 4.597, 10.203], [3.723, 10.162, 10.192], [3.719, 15.712, 10.215], [2.759, 2.771, 11.445], [2.775, 8.327, 11.403], [2.792, 13.884, 11.446], [0.001, 0.001, 11.434], [-0.014, 5.551, 11.408], [0.018, 11.105, 11.408], [1.81, 4.624, 12.559], [1.878, 10.183, 12.516], [1.85, 15.724, 12.596], [3.699, 0.931, 12.594], [3.672, 6.473, 12.514], [3.739, 12.031, 12.557], [4.592, 3.717, 12.573], [4.628, 9.253, 12.541], [4.643, 14.798, 12.567], [0.908, 1.857, 12.568], [0.923, 7.405, 12.543], [0.959, 12.939, 12.575], [0.0, 0.0, 13.433], [-0.034, 5.579, 13.348], [0.035, 11.075, 13.349], [2.748, 2.785, 13.405], [2.775, 8.328, 13.374], [2.802, 13.87, 13.406], [4.878, 12.672, 15.11], [6.582, 26.068, 15.055], [3.677, 15.557, 15.105], [6.221, 20.642, 15.112], [7.424, 17.755, 15.108], [4.517, 23.892, 15.054], [6.388, 14.931, 15.125], [7.646, 12.129, 15.072], [4.715, 18.38, 15.121], [7.294, 23.341, 15.13], [9.008, 21.18, 15.07], [3.808, 26.621, 15.13], [7.438, 13.843, 17.462], [3.604, 11.155, 17.563], [5.547, 16.653, 17.461], [7.498, 22.157, 17.562], [3.661, 19.463, 17.46], [5.547, 24.98, 17.615], [4.652, 13.996, 17.511], [6.367, 11.101, 17.439], [8.322, 16.653, 17.513], [4.731, 22.205, 17.441], [6.442, 19.311, 17.508], [8.32, 24.985, 17.363], [5.553, 12.493, 19.814], [7.403, 26.37, 19.814], [3.703, 15.269, 19.814], [5.553, 20.82, 19.814], [7.403, 18.044, 19.814], [3.703, 23.595, 19.814], [6.478, 15.269, 19.814], [8.328, 12.493, 19.814], [4.628, 18.044, 19.814], [6.478, 23.595, 19.814], [8.328, 20.82, 19.814], [4.628, 26.37, 19.814], [7.403, 13.881, 22.138], [3.703, 11.106, 22.138], [5.553, 16.656, 22.138], [7.403, 22.207, 22.138], [3.703, 19.432, 22.138], [5.553, 24.983, 22.138], [4.628, 13.881, 22.138], [6.478, 11.106, 22.138], [8.328, 16.656, 22.138], [4.628, 22.207, 22.138], [6.478, 19.432, 22.138], [8.328, 24.983, 22.138]]}, "structure_relaxed_by_DFT": {"cell_angstrom": [[5.551, 0.0, 0.0], [0.0, 16.652, 0.0], [0.0, 0.0, 27.639]], "elements": ["W", "W", "W", "W", "W", "W", "W", "W", "W", "W", "W", "W", "B", "B", "B", "B", "B", "B", "W", "W", "W", "W", "W", "W", "W", "W", "W", "W", "W", "W", "B", "B", "B", "B", "B", "B", "W", "W", "W", "W", "W", "W", "W", "W", "W", "W", "W", "W", "B", "B", "B", "B", "B", "B", "W", "W", "W", "W", "W", "W", "W", "W", "W", "W", "W", "W", "B", "B", "B", "B", "B", "B", "Mg", "Mg", "Mg", "Mg", "Mg", "Mg", "Ag", "Ag", "Ag", "Ag", "Ag", "Ag", "Mg", "Mg", "Mg", "Mg", "Mg", "Mg", "Ag", "Ag", "Ag", "Ag", "Ag", "Ag", "Mg", "Mg", "Mg", "Mg", "Mg", "Mg", "Ag", "Ag", "Ag", "Ag", "Ag", "Ag", "Mg", "Mg", "Mg", "Mg", "Mg", "Mg", "Ag", "Ag", "Ag", "Ag", "Ag", "Ag"], "positions_angstrom": [[4.522, 1.905, 5.502], [4.522, 7.456, 5.502], [4.522, 13.006, 5.502], [1.036, 3.651, 5.5], [1.036, 9.202, 5.5], [1.036, 14.753, 5.5], [1.902, 1.037, 5.5], [1.902, 6.588, 5.5], [1.902, 12.139, 5.5], [3.643, 4.522, 5.502], [3.643, 10.073, 5.502], [3.643, 15.624, 5.502], [2.777, 2.777, 6.728], [2.777, 8.328, 6.728], [2.777, 13.878, 6.728], [0.0, 0.002, 6.361], [0.0, 5.552, 6.361], [0.0, 11.103, 6.361], [1.798, 4.615, 7.799], [1.798, 10.165, 7.799], [1.798, 15.716, 7.799], [3.756, 0.938, 7.797], [3.756, 6.488, 7.797], [3.756, 12.039, 7.797], [4.614, 3.754, 7.798], [4.614, 9.304, 7.798], [4.614, 14.855, 7.798], [0.937, 1.797, 7.798], [0.937, 7.348, 7.798], [0.937, 12.899, 7.798], [0.0, 0.0, 9.002], [0.0, 5.551, 9.002], [0.0, 11.102, 9.002], [2.775, 2.775, 9.002], [2.775, 8.326, 9.002], [2.775, 13.877, 9.002], [4.585, 1.822, 10.203], [4.598, 7.38, 10.177], [4.61, 12.937, 10.193], [0.942, 3.716, 10.194], [0.954, 9.274, 10.178], [0.967, 14.831, 10.204], [1.822, 0.948, 10.202], [1.819, 6.497, 10.184], [1.837, 12.066, 10.191], [3.714, 4.587, 10.19], [3.732, 10.156, 10.183], [3.729, 15.705, 10.201], [2.755, 2.776, 11.414], [2.777, 8.327, 11.369], [2.798, 13.878, 11.415], [0.001, 0.001, 11.402], [-0.018, 5.55, 11.376], [0.02, 11.105, 11.376], [1.805, 4.616, 12.545], [1.871, 10.165, 12.508], [1.848, 15.71, 12.571], [3.705, 0.945, 12.571], [3.683, 6.49, 12.509], [3.749, 12.039, 12.545], [4.58, 3.732, 12.556], [4.618, 9.258, 12.519], [4.635, 14.804, 12.549], [0.918, 1.852, 12.549], [0.936, 7.398, 12.519], [0.972, 12.923, 12.556], [0.002, 0.002, 13.441], [-0.028, 5.583, 13.354], [0.031, 11.073, 13.355], [2.747, 2.782, 13.419], [2.777, 8.328, 13.418], [2.806, 13.873, 13.418], [4.911, 12.664, 15.11], [6.559, 26.094, 15.048], [3.683, 15.552, 15.088], [6.194, 20.646, 15.111], [7.422, 17.758, 15.088], [4.548, 23.869, 15.048], [6.397, 14.94, 15.105], [7.7, 12.195, 15.087], [4.707, 18.37, 15.106], [7.337, 23.362, 15.099], [8.955, 21.114, 15.087], [3.771, 26.601, 15.1], [7.445, 13.854, 17.434], [3.635, 11.153, 17.52], [5.552, 16.655, 17.409], [7.466, 22.158, 17.52], [3.658, 19.457, 17.434], [5.552, 24.982, 17.585], [4.676, 14.005, 17.489], [6.408, 11.109, 17.426], [8.327, 16.655, 17.486], [4.693, 22.202, 17.427], [6.427, 19.306, 17.49], [8.328, 24.981, 17.348], [5.552, 12.492, 19.773], [7.402, 26.37, 19.773], [3.702, 15.268, 19.773], [5.552, 20.819, 19.773], [7.402, 18.043, 19.773], [3.702, 23.594, 19.773], [6.477, 15.268, 19.773], [8.327, 12.492, 19.773], [4.627, 18.043, 19.773], [6.477, 23.594, 19.773], [8.327, 20.819, 19.773], [4.627, 26.37, 19.773], [7.402, 13.88, 22.098], [3.702, 11.105, 22.098], [5.552, 16.656, 22.098], [7.402, 22.206, 22.098], [3.702, 19.431, 22.098], [5.552, 24.982, 22.098], [4.627, 13.88, 22.098], [6.477, 11.105, 22.098], [8.327, 16.656, 22.098], [4.627, 22.206, 22.098], [6.477, 19.431, 22.098], [8.327, 24.982, 22.098]]}, "work_of_adhesion_is_capped": "The calculated work to part is larger than the metal's own work of cohesion, so the work of adhesion is the latter. The work to part is the interface's, and a margin of under about 0.1 J/m² doesn't settle which would break first.", "notes_on_the_results": {"warnings": ["The first layer's atoms have moved sideways against one another by 0.7 Å in rms, so that layer has turned or rearranged under the rest of the film, and the results are for that structure. In PET-MAD this placing takes 2.30 J/m² to part, against a median of 2.28 for all 16."]}, "run_times": ["search of a film's placings with PET-MAD (120 atoms): 104 s on 16 vCPUs (AMD EPYC).", "r²SCAN+rVV10 relaxation of a slab, 5 runs (48 to 120 atoms): 29 to 527 s each on 16 vCPUs (AMD EPYC, Intel Xeon)."]}